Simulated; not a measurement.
{"material": "amorphous W₆₂Ni₃₈", "family": "amorphous metals", "design": {"base": "W", "second": "Ni", "second_percent": 38, "third": null, "third_percent": 0, "fourth": null, "fourth_percent": 0}, "nominal_atomic_percent": {"Ni": 38.0, "W": 62.0}, "method": "The learned potential PET-MAD-S 1.6 cooled 6 melts of about 100 atoms (starting temperature 2400 to 2800 K) at 19 to 180 K/ps, with its pressure corrected to DFT's, to 45% of their starting temperature, and then to 300 K in a few ps. r²SCAN then relaxed each glass's atoms and volume at 0 K. So fast a quench leaves more disorder than a real glass has, and the composition may really crystallise or unmix. VASP then calculated the cells in r²SCAN at one k-point, without spin. A cell counts as relaxed if no force is over 0.15 eV/Å. For the moduli, our DFT code relaxed the atoms of each cell further, to a tolerance of 0.01 eV/Å, in r²SCAN at one k-point, at VASP's volume and with spin treated as in VASP. In the cells that gave moduli, no atom moved by more than 0.04 Å. Our DFT code then relaxed the atoms again under each of six strains, at ±1%. A cell gives no moduli if an atom then moves by over 0.15 Å. The cells that stay elastic may be stiffer than the others. A standard error from two or three cells can be far too small. One k-point is coarse for a metal, so a finer mesh could move the moduli either way. The moduli are Voigt's averages, an upper bound. Neighbours are counted within the mean of their solid-angle shells, and their means are over the atoms. The mean bond length averages each kind of bond's median. The formation energy is from the elements' crystals and molecules, whose runs had their own cutoff and k-meshes, with no correction.", "check_against_measurements": {"summary": "Against measurements on amorphous metals, this method's mean error, and its root-mean-square error in a change, were: density 3% high and 9% (31 cases); Young's modulus 9% low and 17% (58 cases, and 2 with no value). Over amorphous materials of all sorts, they were 1% high and 2% for 50 bond lengths, and 1% high and 13% for 53 coordination numbers. No formation energy or thermal conductivity was compared. Magnetisations were compared almost only for alloys rich in Fe, Co and Ni. The spins start parallel, so a dilute alloy can keep a moment here and really be no ferromagnet, as Co₄₅Y₅₅ did, with 0.12 T. Moduli for which DFT relaxed the atoms under strain, as here, weren't compared with measurements. In those that were, a learned potential proposed how the atoms shift, which relaxes them less fully, and so gives stiffer values. So this record's method is probably further below measured moduli, on average, than that comparison shows.", "properties": {"density": {"bar": "missed, with an error in a change of 9%, against a bar of 5.5% and 80% for predicting no change", "least_change_taken_as_resolved": "10%"}, "Young's modulus": {"bar": "unchecked", "least_change_taken_as_resolved": "22%"}}}, "density_g_per_cm3": {"mean": 16.093, "standard_error": 0.011, "cells": 6}, "youngs_modulus_gpa": {"mean": 168.412, "standard_error": 5.489, "cells": 3}, "mean_coordination": {"mean": 12.467, "standard_error": 0.037, "cells": 6}, "mean_bond_length_angstrom": {"mean": 2.722, "standard_error": 0.002, "cells": 6}, "formation_energy_ev_per_atom": {"mean": 0.256, "standard_error": 0.004, "cells": 6}, "reuss_lower_bound_on_youngs_modulus_gpa": 149.751, "neighbours": {"Ni": {"Ni": {"number": 3.632, "median_distance_angstrom": 2.514}, "W": {"number": 7.899, "median_distance_angstrom": 2.66}}, "W": {"Ni": {"number": 4.841, "median_distance_angstrom": 2.66}, "W": {"number": 8.199, "median_distance_angstrom": 2.852}}}, "notes_on_the_results": {"remarks": ["1 of the 6 melts showed Bragg peaks at first, and ended amorphous only when cooled again, faster.", "Cell 2 gave no elastic constants. An atom moved by over 0.15 Å under a strain of 1%, which doesn't count as elastic.", "Cell 4 gave no elastic constants. An atom moved by over 0.15 Å under a strain of 1%, which doesn't count as elastic.", "Cell 6 gave no elastic constants. An atom moved by over 0.15 Å under a strain of 1%, which doesn't count as elastic."]}, "run_times": ["tight r²SCAN relaxation in our DFT code, 6 runs (100 atoms): 31 to 138 s each on 16 vCPUs (AMD EPYC, Intel Xeon).", "r²SCAN relaxations in our DFT code at a strain of each sign, 27 runs (100 atoms): 58 to 494 s each on 16 vCPUs (AMD EPYC, Intel Xeon)."]}